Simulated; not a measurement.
{"formula": "Ba2OSe", "space_group": "Pmn2_1", "property": "relaxed structure and formation energy", "method": {"name": "r²SCAN+rVV10", "program": "dft"}, "notes": ["The hull is built from a list of measured and predicted phases of these elements, in the same method. Most of those were relaxed by a learned potential and then loosely by DFT, which in a few left the potential's cell as it was.", "A label such as Ba1 counts that element's sites, in the structure's order.", "The formation energy is relative to bcc Ba, O₂ molecules and trigonal Se.", "The gap in r²SCAN+rVV10 is typically 20 to 30% too narrow, by our tests."], "structure": {"cell": {"a": 4.107, "b": 8.483, "c": 6.553}, "sites": [["Ba", "2a", 0, 0.07, 0], ["Ba", "2a", 0, 0.6508, 0.0856], ["O", "2a", 0, 0.1251, 0.6207], ["Se", "2a", 0, 0.6479, 0.5933]], "relaxed_in": "r²SCAN+rVV10", "before_relaxation": {"source": "a calculated one from the Open Quantum Materials Database", "space_group": "Pmn2_1", "cell": {"a": 4.147, "b": 8.578, "c": 6.613}, "sites": [["Ba", "2a", 0, 0.075, 0], ["Ba", "2a", 0, 0.6502, 0.081], ["O", "2a", 0, 0.1227, 0.6174], ["Se", "2a", 0, 0.6443, 0.5896]]}}, "values": {"formation_energy_eV_per_atom": -2.509, "energy_above_hull_meV_per_atom": 104, "cohesive_energy_eV_per_atom": 5.01, "band_gap_eV": 2.3, "gap_is_direct": true, "least_direct_gap_eV": 2.3, "density_g_per_cm3": 5.38, "volume_Å3_per_atom": 28.54, "magnetic_order": "none", "dimensions_of_bonding": 3, "is_polar": true, "nearest_neighbours_Å": {"Ba–O": 2.53, "Ba–Se": 3.21}, "neighbours": {"Ba1": "3 O (1 at 2.53 and 2 at 2.75 Å) and 2 Se at 3.21 Å [BaO₃Se₂ square pyramid]", "Ba2": "2 O at 2.81 Å (94° apart) and 4 Se (1 at 3.23, 2 at 3.26 and 1 at 3.33 Å) [BaO₂Se₄ octahedron, angles 78 to 95°]", "O": "5 Ba (1 at 2.53, 2 at 2.75 and 2 at 2.81 Å)", "Se": "6 Ba at 3.21 to 3.33 Å"}, "shortest_distances_of_other_pairs_Å": {"Ba–Ba": 3.6}, "lowest_mixture_of_other_formulas": [{"formula": "BaO", "space_group": "Fm-3m", "share_of_atoms": 0.5, "formation_energy_eV_per_atom": -2.831, "structure_is_from": "the Materials Project"}, {"formula": "BaSe", "space_group": "Fm-3m", "share_of_atoms": 0.5, "formation_energy_eV_per_atom": -2.395, "structure_is_from": "the Materials Project"}], "energy_above_that_mixture_meV_per_atom": 104}, "notes_on_the_results": {"notes": ["DFT reaches this structure both by itself and after a learned potential has taken the relaxation's first steps. No distortion of lower symmetry was looked for, except any that an order of spins or orbitals brings, so the crystal may be unstable against one.", "Through its 3 O and 2 Se, Ba1 shares edges with 6 Ba, and corners with 10 Ba (Ba–O/Se–Ba 100 to 168°). Through its 2 O and 4 Se, Ba2 shares edges with 10 Ba, and corners with 8 Ba (Ba–Se/O–Ba 101 to 179°).", "Another structure of this formula, one built by analogy with a form of Ba₂OTe, in space group P4/nmm, lies 75 meV per atom below the crystal. That structure has a formation energy of −2.584 eV per atom and 29.1 Å³ per atom, and is listed with 8 atoms in its primitive cell. On its own mesh of k-points, that structure's gap is 2.4 eV in r²SCAN+rVV10.", "No moments survive from a start with parallel spins.", "The band gap is direct, at Γ."], "on_the_method": {"known_error": "On compounds with a large volume per atom in our tests, it missed measured formation enthalpies by 0.06 eV per atom and volumes by 1.7% on average. Its competing phases and elements may have used any of our builds. Put on one zero, their energies agreed within 0.13 meV per atom in nine of ten, but about one magnetic run in fifty ended in another state."}}, "run_times": {"relaxation_and_ground_state": ["The learned potential PET-MAD, first guess at the structure, which DFT may not use (8 atoms): 26 s on 4 vCPUs (AMD EPYC).", "r²SCAN+rVV10 single point, 3 runs (8 atoms): from 24 s (54 k-points, spin-polarised) to 25 s (168 k-points) on 4 vCPUs (Intel Xeon), summing to 74 s.", "r²SCAN+rVV10 relaxation, 2 runs (8 atoms): 25 s (45 k-points, 5 steps) and 40 s (54 k-points, 7 steps) on 4 vCPUs (Intel Xeon).", "r²SCAN+rVV10 single point with band energies (8 atoms, 54 k-points, bands at 84 k-points): 6 s on 16 vCPUs (AMD EPYC).", "r²SCAN+rVV10 single point with band energies (8 atoms, 54 k-points, bands at 4 k-points): 14 s on 4 vCPUs (Intel Xeon).", "Together these used 14 vCPU-minutes."]}}